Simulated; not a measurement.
{"property": "core-level binding energies and their shifts (XPS)", "surface": "Si(100)-(2×1), with one OH and one H on each dimer, and every OH on the same side of the row", "species": "SiMe3(OMe) (methoxytrimethylsilane), adsorbed whole. No atom of it is within bonding distance of the surface. It accepts 2 hydrogen bonds.", "structure_from": "r²SCAN+rVV10 in our DFT code relaxed it, after a search with a learned potential. It's the lowest structure found in which the adsorbate stays whole, and its reactions, which may lead lower, weren't searched for. In that functional it lies at -0.71 eV from the clean slab and the free adsorbate.", "series": ["Core levels after adsorption of trimethylsilyl compounds, Me3SiX, on Si(100)-(2×1), with one OH and one H on each dimer, and every OH on the same side of the row, changing the group X", "Core levels after adsorption of SiMe3(OMe) on Si(100), changing how the surface is ended"], "slab": "The slab was cut from the bulk crystal, with 7 atomic layers and an H-capped back. The lowest 2 layers and their H are held. The best arrangements from annealing with the learned potential PET-MAD-S were at most 0.01 eV lower in DFT. Here its cell has 57 Si, 36 H, 5 O and 4 C in all, on 1.18 nm², which makes 0.85 of the added species per nm². The clean face is metastable, as a rearranged form of a slab of 84 atoms lies about 0.8 eV lower in r²SCAN+rVV10.", "definition": "A binding energy is the energy that takes one electron out of that atom's core shell, with the other electrons relaxed and the nuclei held, as in the main line of an X-ray photoelectron spectrum (XPS). It counts from the clean face's vacuum level, with the substrate's own lines held where they are on the clean face, as spectra are aligned in practice. A measured spectrum counts from the sample's Fermi level, and so lies several eV lower, so it's the distances between the lines here, the substrate's included, that compare with one. A shift is this line less the other, so that a positive one is a higher binding energy. Its initial-state part is the change in the depth of the shell's Kohn–Sham level without a hole, and its final-state part is the rest, which is negative where the hole is better screened. Satellites, multiplets and vibrations are left out.", "method": "Plane-wave PAW DFT in VASP 6.6.1, in r²SCAN, HSE06 and PBEsol, all on that one structure, with a cutoff of 450 eV, real-space projectors, Gaussian smearing of 0.05 eV, a shifted 2×2 mesh, and the Coulomb kernel cut off across the vacuum. The PAW files are Si_GW, H, O and C. Each energy is the difference of two self-consistent total energies, with and without the hole (ΔSCF). The hole is spherical and has no spin, and the rest of the core is frozen. The runs have no spin. The electron leaves the slab. Our own classical correction turns the thin slab, with a hole in every cell, into a thick solid with one hole. It treats the hole as a charge in a layered dielectric (after Komsa and Pasquarello, Phys. Rev. Lett. 110, 095505, 2013), whose permittivity is the slab's own answer to a field in r²SCAN. With a hole the bands' fillings are held, with few or no empty bands, so VASP's warnings of too few bands and of their order are expected. The energy is minimised until a step gains under 3 meV, or for at most 16 steps (twice, if those still gain over 30), in PBEsol from the ground state's orbitals, and then in each other functional from the last one's. That aims at the state which grows out of the ground state, though where the hole pulls an empty level down, electrons can drift into it. HSE06 took one point of that mesh, plus r²SCAN's change from there to the whole mesh. Charges are Bader's, from critic2, and count the hole's own. They're only a rough guide to a shift, since a hole makes its atom's basin swell, and the border between two atoms of one element moves easily. So a species' gain of Bader electrons overstates what the hole draws from the slab, most of all where its atom is bonded to the surface. A bond here is a distance within about 0.4 Å of the sum of two covalent radii.", "scale": "The calculation gives only differences, so each functional is made to match one measured line of each element, which no shift depends on: Si 2p3/2 at 107.1 eV in SiH4 gas (our estimate from the 107.3 eV that Ozaki et al., 2016 give for Si 2p, which we take for the doublet's centre); O 1s at 539.9 eV in H2O gas (as given by Ozaki et al., 2016); C 1s at 290.84 eV in CH4 gas (as given by Wang and Chong, 2025).", "known_errors": "Our lab check was on bare and ended faces of Si, Ge, diamond and SiC, small organic molecules on Si and Ge, and bare III–V faces. r²SCAN missed 31 measured shifts between two lines of one element in one sample by 0.12 eV on average, or 25% of their mean size (HSE06 by 0.12 eV and PBEsol by 0.14 eV), and by 0.6 at most, and had the right sign in 24 of the 25 of 0.2 eV or more. It missed 6 distances between lines of unlike elements by 0.17 eV on average, or 0.06% (HSE06 by 0.16 eV and PBEsol by 0.24 eV), and by 0.3 at most. In a change of those from one species or surface to another it missed by 0.23 eV, or 25% of the changes' mean size. That met our own marks. It had no case like this one, with such a species on this sort of substrate, so these values' errors may be larger. On the molecules by which we chose the PAW files, r²SCAN's shifts differed on average from those of all-electron PySCF, whose whole core relaxes, by 0.18 eV for Si (7%; 6 molecules; 0.11 eV in the final-state part alone), 0.03 eV for O (2%; 8 molecules; 0.05 eV in the final-state part alone) and 0.05 eV for C (1%; 10 molecules; 0.03 eV in the final-state part alone). In tests on a few insulators and semiconductors, a line moved by 0.03 eV on average and 0.16 at most with the holes twice as far apart, at the same coverage (21 holes, in PBEsol); by 0.03 eV on average and 0.10 at most with a thicker slab (9 holes, in PBEsol); by 0.01 eV on average and 0.08 at most with a finer k-mesh (15 holes, in PBEsol); by 0.03 eV on average and 0.13 at most with a cutoff of 600 eV and exact projectors (9 holes, in r²SCAN). No shift of a surface species from a free molecule was checked against measurements, and such a one also has the error of the face's vacuum level. The lines are for this coverage, and include the field of the species in the other cells. In three PBEsol tests outside metals, a quarter of the coverage moved a line by 0.14 to 0.37 eV, or 14 to 27% of the species' change to the vacuum level. A line also depends on its structure: bonds 0.02 Å shorter moved one molecule's Hf 4f by 0.22 eV.", "substrate": {"about": "Its own lines are of a hole on one atom near the clean slab's middle, which is only 6 Å under its outermost atoms, moved by their initial-state shifts to the mean of that element's atoms there.", "binding_energy_eV": {"Si 2p3/2": {"r²SCAN": 103.57, "HSE06": 103.68, "PBEsol": 103.71}}, "standard_deviation_of_those_atoms'_levels_in_r²SCAN_eV": {"Si": 0.15}, "electronic_permittivity_in_the_slab's_middle_in_r²SCAN": 11.3, "change_of_the_vacuum_level_from_the_clean_face's_in_r²SCAN_eV": -0.69}, "lines": [{"line": "Si 2p3/2", "atom": "Si1", "which_is": "Si in SiMe3(OMe) (which has no bond to the surface), bonded to O and 3 C", "atoms_like_it_with_itself": 1, "bond_lengths_ang": {"O": [1.69], "C": [1.85, 1.86, 1.86]}, "height_over_the_clean_face's_outermost_heavy_atom_ang": 2.8, "binding_energy_eV": {"r²SCAN": 106.21, "HSE06": 106.24, "PBEsol": 106.16}, "shifts": [{"from": "the substrate's own line", "eV": {"r²SCAN": 2.64, "HSE06": 2.56, "PBEsol": 2.45}, "initial-state_part_in_r²SCAN_eV": 0.51, "final-state_part_in_r²SCAN_eV": 2.13}, {"from": "free SiMe3(OMe)'s Si bonded to O and 3 C", "eV": {"r²SCAN": -0.1, "HSE06": -0.1, "PBEsol": -0.14}, "initial-state_part_in_r²SCAN_eV": 0.96, "final-state_part_in_r²SCAN_eV": -1.06}], "in_r²SCAN": {"bader_charge_without_and_with_the_hole_e": [2.88, 2.17], "species'_gain_of_bader_electrons_with_the_hole": 0.06, "correction_for_the_hole's_images_already_included_eV": 3.44}}, {"line": "O 1s", "atom": "O2", "which_is": "O in SiMe3(OMe) (which has no bond to the surface), bonded to C and Si", "atoms_like_it_with_itself": 1, "bond_lengths_ang": {"C": [1.43], "Si": [1.69]}, "hydrogen_bonds": ["accepted from O, 1.79 Å from the H", "accepted from O, 1.81 Å from the H"], "height_over_the_clean_face's_outermost_heavy_atom_ang": 1.8, "binding_energy_eV": {"r²SCAN": 537.7, "HSE06": 537.67, "PBEsol": 537.79}, "shifts": [{"from": "free SiMe3(OMe)'s O bonded to C and Si", "eV": {"r²SCAN": 0.11, "HSE06": 0.12, "PBEsol": 0.11}, "initial-state_part_in_r²SCAN_eV": 1.57, "final-state_part_in_r²SCAN_eV": -1.46}], "in_r²SCAN": {"bader_charge_without_and_with_the_hole_e": [-1.38, -0.8], "species'_gain_of_bader_electrons_with_the_hole": 0.09, "correction_for_the_hole's_images_already_included_eV": 3.29}}, {"line": "C 1s", "atom": "C3", "which_is": "C in SiMe3(OMe) (which has no bond to the surface), bonded to 3 H and Si", "atoms_like_it_with_itself": 3, "bond_lengths_ang": {"H": [1.09, 1.09, 1.09], "Si": [1.86]}, "height_over_the_clean_face's_outermost_heavy_atom_ang": 3.3, "binding_energy_eV": {"r²SCAN": 289.48, "HSE06": 289.51, "PBEsol": 289.51}, "shifts": [{"from": "free SiMe3(OMe)'s C bonded to 3 H and Si", "eV": {"r²SCAN": -0.33, "HSE06": -0.32, "PBEsol": -0.36}, "initial-state_part_in_r²SCAN_eV": 0.63, "final-state_part_in_r²SCAN_eV": -0.96}], "in_r²SCAN": {"bader_charge_without_and_with_the_hole_e": [-0.69, -1.4], "species'_gain_of_bader_electrons_with_the_hole": 0.05, "range_of_the_like_atoms'_initial-state_shifts_from_this_one_eV": [-0.11, 0.23], "correction_for_the_hole's_images_already_included_eV": 3.51}}, {"line": "C 1s", "atom": "C4", "which_is": "C in SiMe3(OMe) (which has no bond to the surface), bonded to 3 H and O", "atoms_like_it_with_itself": 1, "bond_lengths_ang": {"H": [1.09, 1.09, 1.09], "O": [1.43]}, "height_over_the_clean_face's_outermost_heavy_atom_ang": 2.2, "binding_energy_eV": {"r²SCAN": 291.84, "HSE06": 291.86, "PBEsol": 291.72}, "shifts": [{"from": "free SiMe3(OMe)'s C bonded to 3 H and O", "eV": {"r²SCAN": -0.3, "HSE06": -0.28, "PBEsol": -0.35}, "initial-state_part_in_r²SCAN_eV": 0.98, "final-state_part_in_r²SCAN_eV": -1.28}], "in_r²SCAN": {"bader_charge_without_and_with_the_hole_e": [0.54, -0.55], "species'_gain_of_bader_electrons_with_the_hole": 0.07, "correction_for_the_hole's_images_already_included_eV": 3.31}}], "agreement_of_the_functionals": {"shifts_whose_sign_they_agree_on": 5, "shifts_whose_sign_they_disagree_on": 0, "their_mean_span": "0.07 eV, or 10% of the shifts' mean size"}, "clean_face's_top_atoms'_binding_energies_in_r²SCAN_eV": ["O bonded to H and Si, 0.0 Å deep: 536.60", "Si bonded to O and 3 Si, 1.5 Å deep: 104.55", "Si bonded to H and 3 Si, 1.5 Å deep: 103.77", "Si bonded to 4 Si, 2.8 Å deep: 103.48"], "structure": {"about": "In Å, with z along the outward normal. The atoms with lines are numbered, and the rest of the species and the slab's nearest atoms follow.", "cell_ang": [[10.872, 0.0, 0.0], [0.0, 10.872, 0.0], [0.0, 0.0, 26.0]], "atoms": ["Si1 0.00 0.00 0.00", "O2 0.76 -1.12 -1.02", "C3 1.25 1.28 0.50", "C4 1.86 -1.93 -0.58", "C -1.34 0.68 -1.08", "H -1.91 1.46 -0.57", "H -2.03 -0.10 -1.39", "H -0.91 1.13 -1.99", "C -0.67 -0.91 1.48", "H 0.12 -1.33 2.10", "H -1.25 -0.23 2.11", "H -1.34 -1.72 1.17", "H 0.77 2.07 1.09", "H 1.71 1.74 -0.37", "H 2.05 0.86 1.12", "H 2.73 -1.30 -0.36", "H 2.12 -2.61 -1.38", "H 1.59 -2.50 0.31", "H -0.36 -1.95 -2.15", "H 1.51 -0.03 -2.24", "H -3.74 0.77 -2.93", "H -1.00 3.51 -2.93", "H 1.71 -4.69 -2.94", "O 1.97 0.63 -2.79", "O -0.97 -2.36 -2.79", "H 4.45 -1.96 -2.94", "Si 1.35 -4.31 -4.34"]}, "run_times": ["the ground state of a slab in VASP, in PBEsol and then r²SCAN, with its answer to a field (102 atoms): 615 s on 16 vCPUs (AMD EPYC).", "the ground state of a slab in VASP, in PBEsol and then r²SCAN and then HSE06 (102 atoms): 834 s on 16 vCPUs (AMD EPYC).", "a core hole of a slab in VASP, in PBEsol and then r²SCAN, 4 runs (102 atoms): 257 to 296 s each on 16 vCPUs (AMD EPYC, Intel Xeon).", "a core hole of a slab in VASP, in PBEsol and then r²SCAN and then HSE06, 4 runs (102 atoms): 359 to 434 s each on 16 vCPUs (AMD EPYC, Intel Xeon)."]}